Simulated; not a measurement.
{"formula": "Ba2GdMoO6", "space_group": "C2/m", "property": "surface energy and band edges", "of": {"face": "(0 0 1)", "terminations": ["O, with GdMoO2 at 0.26 Å beneath it as cut", "O, with 2 Ba at 0.12 Å beneath it as cut"]}, "method": {"name": "r²SCAN+U (U = 2.7 eV on Mo) on a slab", "program": "dft", "known_error": "Magnets with a gap are untested, and on ten faces of other crystals ionisation energies were on average 0.8 eV too low in r²SCAN and 0.4 eV off in HSE06, and up to 1.7 and 1.1 too low. No slab in those tests had a U."}, "notes": ["The slab was started in the crystal's magnetic order, and no other was tried at the face.", "The moments are sizes, for each element's outermost atoms, however deep those lie. Each is within a sphere whose radius is about 0.4 of its atom's shortest bond, so a change in that bond at the face changes the value by that alone.", "The cut breaks 22.4 Ba–O (2.85 to 3.20 Å), 2.8 Gd–O (2.26 Å) and 2.8 Mo–O (2.02 Å) bonds per nm², for the two new faces together.", "The slab's two sides differ, so its energy and stress are their means, and any pair of numbers is in the order of the terminations.", "The slab is bare and stoichiometric. A learned potential (PET-OMat, with Tb for Gd) chose its cut and starting positions, from which r²SCAN+U relaxed it, with its middle held. A reconstruction may have been missed.", "The remaining notes are on the crystal's structure and ground state.", "The gap in r²SCAN+U may be too narrow, but a U on Mo or W can also open a gap in a crystal that is really a metal.", "r²SCAN+U can choose the wrong magnetic order, or give one to a crystal that really has none."], "caution": "Some of these results are doubtful; see the notes after them.", "structure": {"cell": {"a": 8.336, "b": 8.566, "c": 5.948, "beta": 134.45}, "sites": [["Ba", "4g", 0, 0.2516, 0], ["Gd", "2c", 0, 0, 0.5], ["Mo", "2d", 0, 0.5, 0.5], ["O", "4h", 0, 0.2642, 0.5], ["O", "4i", 0.2419, 0, 0.438], ["O", "4i", 0.2963, 0, 0.0289]], "relaxed_in": "r²SCAN+U (U = 2.7 eV on Mo)", "starting_structure": "a calculated one from the Materials Project", "slab": {"atoms": 100, "thickness_A": 21.2, "surface_cell": {"a": 8.34, "b": 8.57, "gamma": 90.0}}}, "values": {"mean_surface_energy_J_per_m2": 0.95, "ionisation_energy_eV": [4.13, 2.5], "electron_affinity_eV": [3.26, 1.63], "mean_tensile_surface_stress_averaged_over_directions_N_per_m": 0.8, "outer_atoms_move_out_from_slab_middle_A": [{"O": 0.08}, {"O": -0.04}], "moment_within_spheres_of_topmost_atoms_μB": [{"Mo": 0.48, "Gd": 6.81}, {"Mo": 0.5, "Gd": 6.81}], "their_moment_within_spheres_in_the_crystal_μB": [{"Mo": 0.52, "Gd": 6.83}, {"Mo": 0.52, "Gd": 6.83}]}, "ground_state": {"method": "r²SCAN+U", "program": "dft", "energy_above_hull_meV_per_atom": 0, "magnetic_order": "antiferromagnetic"}, "notes_on_the_results": {"notes": ["Those differ slightly, which adds to the error of any difference between the runs, and can by itself fail a check.", "A calculation of the band edges in HSE06 failed.", "In the slab's middle, the orbitals that have a U started from the crystal's own filling. Near its faces they went on from a thinner slab's, which had started from that too. The free atoms were slightly shaken. Some or all of the outer Mo ions ended in another filling than the crystal's. The outer ions' other fillings weren't searched, and one may lie lower.", "The remaining notes are on the crystal's structure and ground state.", "The crystal's relaxation began in space group P-1 with 10 atoms in the primitive cell, and ended within 0.03 Å of the higher symmetry of space group C2/m."]}, "run_times": {"this_property": ["The learned potential PET-OMat, first guess at the structure, which DFT may not use (20 atoms): 8 s on 4 vCPUs (AMD EPYC).", "The learned potential PET-OMat, screening and relaxations of candidate slabs, 4 runs: from 58 s (at most 96 atoms, 1 face) to 4.9 min (at most 96 atoms, 11 faces) on 16 vCPUs, summing to 12 min.", "r²SCAN+U single point, 14 runs (spin-polarised): from 11 s (20 atoms, 128 k-points) to 16 min (60 atoms, 60 k-points, cell with vacuum) on 16 vCPUs, summing to 51 min.", "r²SCAN+U single point (100 atoms, 60 k-points, spin-polarised, cell with vacuum): 28 min on 32 vCPUs (Intel Xeon).", "r²SCAN+U relaxation in a fixed cell, 8 runs (spin-polarised): from 47 s (20 atoms, 100 k-points, 6 steps) to 10 min (40 atoms, 16 k-points, cell with vacuum, 12 steps) on 16 vCPUs, summing to 40 min.", "r²SCAN+U single point with band energies, 4 runs (spin-polarised): from 10 s (20 atoms, 24 k-points, bands at 1 k-point) to 5.2 min (60 atoms, 25 k-points, bands at 38 k-points, cell with vacuum) on 16 vCPUs, summing to 11 min.", "HSE06 single point with band energies, 2 runs (20 atoms, 24 k-points, bands at 4 k-points, spin-polarised): 50 to 68 s each on 16 vCPUs (Intel Xeon).", "PBEsol+U single point, 2 runs (20 atoms, 8 k-points, spin-polarised): 9 to 11 s each on 4 vCPUs (AMD EPYC).", "PBEsol+U search for the lowest filling of the orbitals (20 atoms, 8 k-points, spin-polarised, light settings): 2.2 min on 4 vCPUs (AMD EPYC).", "HSE06 single point (40 atoms, 9 k-points, spin-polarised, cell with vacuum): 23 min on 16 vCPUs (AMD EPYC).", "r²SCAN+U relaxation in a fixed cell (60 atoms, 12 k-points, spin-polarised, cell with vacuum, 19 steps): 2.5 h on 16 vCPUs (Intel Xeon).", "HSE06 single point, unfinished (60 atoms, 4 k-points, spin-polarised, cell with vacuum): 10 h on 16 vCPUs (Intel Xeon).", "Together these used 252 vCPU-hours.", "These runs were for 4 cuts of its faces together."]}}